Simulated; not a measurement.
{"formula": "AgAsO3", "space_group": "R-3", "property": "band gap under pressure", "method": {"name": "r²SCAN, from cells of slightly less and more volume with the shape and atoms relaxed, at 0 K", "program": "dft", "known_error": "In our tests of r²SCAN on nine mostly stiff crystals without moments, the gap's dE/d ln V was on average 1.0 eV from the measured one and its dE/dP 7 meV per GPa, though a soft crystal's error per GPa can be many times that."}, "notes": ["The remaining notes are on the crystal's structure and ground state.", "r²SCAN puts Cu's and Ag's filled d levels too high, so such a compound's gap is typically 0.8 to 1.5 eV too narrow, and can close."], "caution": "The crystal's structure or ground state is in some doubt; see the notes after the results.", "structure": {"cell": {"a": 4.899, "c": 17.199}, "sites": [["Ag", "6c", 0, 0, 0.1451], ["As", "6c", 0, 0, 0.3355], ["O", "18f", 0.0034, 0.3855, 0.9397]], "relaxed_in": "r²SCAN", "starting_structure": "a calculated one from the Materials Project"}, "values": {"gap_slope_with_pressure_meV_per_GPa": 20.2, "gap_slope_with_log_volume_eV": -2.5, "least_direct_gap_slope_with_log_volume_eV": -2.51, "hydrostatic_bulk_modulus_GPa": 124}, "ground_state": {"method": "r²SCAN", "program": "dft", "energy_above_hull_meV_per_atom": 0, "band_gap_eV": 1.02, "magnetic_order": "none"}, "notes_on_the_results": {"notes": ["With 2% less and more volume (steps of 0.02 in ln V), and the shape and atoms relaxed, the pressure changes by +2.64 and −2.32 GPa, which is a bulk modulus of 124 GPa. Each 1% of volume changes a by 0.24% and c by 0.51%.", "The r²SCAN gap changes by +48 meV when squeezed and by −52 meV when stretched, so dE/d ln V is −2.50 eV and dE/dP is 20.2 meV per GPa.", "The gap stays direct, so the least direct gap has nearly the same slope.", "The remaining notes are on the crystal's structure and ground state.", "Learned potentials relaxed some other structures of this formula and put them higher, and DFT didn't calculate them, so one may still be lower."]}, "run_times": {"this_property": ["r²SCAN relaxation in a fixed cell, 5 runs (10 atoms, 320 k-points): from 6 s (1 step) to 12 s (2 steps) on 16 vCPUs (AMD EPYC), summing to 48 s.", "r²SCAN single point with band energies, 3 runs (10 atoms, bands at 51 k-points): from 6 s (81 k-points) to 7 s (196 k-points) on 4 vCPUs (AMD EPYC), summing to 20 s.", "Together these used 14 vCPU-minutes."]}}